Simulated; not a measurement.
{"formula": "CsCdVBr6", "space_group": "C2", "property": "electric field gradients and quadrupole couplings", "method": {"name": "r²SCAN+U+rVV10 (U = 1 eV on V)", "program": "dft", "known_error": "In our tests on 74 crystals, none a known magnet or with a U, 83 quadrupole couplings lay typically 10% from the measured ones, but small ones can be far off, and in four salts with nearly degenerate d orbitals Fe's Mössbauer splittings were mostly 1.6 to 3 times too large."}, "notes": ["The gradients are for atoms at rest. Vzz is the tensor's principal value of largest size. A coupling is the size of eQVzz/h, for the isotope's tabulated quadrupole moment Q (Stone, IAEA, INDC(NDS)-0833, 2021). A site's number counts its element's sites in the structure's order.", "The gradients are those of the magnetic state, whose order, uneven filling of the orbitals or slight distortion can give a site a gradient or an asymmetry that the structure's symmetry forbids. Where it makes a site's atoms differ, the largest is given. An NQR line leaves out the hyperfine field of that order, which would split it.", "The remaining notes are on the crystal's structure and ground state.", "The crystal's structure is within 0.1 Å of space group P312.", "In our tests on five chlorides and bromides, the gap in r²SCAN with a U was up to 1.5 eV too narrow.", "r²SCAN+U+rVV10 can choose the wrong magnetic order, or give one to a crystal that really has none.", "With a U, an order of the d orbitals can distort a crystal far more than it really does."], "caution": "Some of these results are doubtful; see the notes after them.", "structure": {"cell": {"a": 6.863, "b": 11.933, "c": 8.038, "beta": 90.23}, "sites": [["Cs", "2a", 0, 0, 0], ["Cd", "2b", 0, 0.3331, 0.5], ["V", "2b", 0, 0.6671, 0.5], ["Br", "4c", 0.1272, 0.5105, 0.6907], ["Br", "4c", 0.1647, 0.81, 0.6884], ["Br", "4c", 0.197, 0.1757, 0.6859]], "relaxed_in": "r²SCAN+U+rVV10 (U = 1 eV on V)", "starting_structure": "a calculated one from the Alexandria database"}, "values": {"sites": {"Cs": {"Vzz_1e21_V_per_m2": -6.01, "asymmetry": 0.02, "isotope": "133Cs", "quadrupole_coupling_size_MHz": 0.499, "highest_NQR_line_MHz": 0.107}, "Cd": {"Vzz_1e21_V_per_m2": 1.32, "asymmetry": 0.82}, "V": {"Vzz_1e21_V_per_m2": 6.78, "asymmetry": 0.62, "isotope": "51V", "quadrupole_coupling_size_MHz": 8.52, "highest_NQR_line_MHz": 1.75}, "Br1": {"Vzz_1e21_V_per_m2": -19.1, "asymmetry": 0.76, "Vzz_axis": "at 89° to its shortest bond (to V)", "isotope": "79Br", "quadrupole_coupling_size_MHz": 142, "highest_NQR_line_MHz": 77.7}, "Br2": {"Vzz_1e21_V_per_m2": -16.7, "asymmetry": 0.88, "Vzz_axis": "at 89° to its shortest bond (to V)", "isotope": "79Br", "quadrupole_coupling_size_MHz": 125, "highest_NQR_line_MHz": 70.0}, "Br3": {"Vzz_1e21_V_per_m2": -18.6, "asymmetry": 0.72, "Vzz_axis": "at 89° to its shortest bond (to V)", "isotope": "79Br", "quadrupole_coupling_size_MHz": 139, "highest_NQR_line_MHz": 75.1}}}, "ground_state": {"method": "r²SCAN+U+rVV10", "program": "dft", "energy_above_hull_meV_per_atom": 63, "magnetic_order": "antiferromagnetic"}, "notes_on_the_results": {"notes": ["By Löwdin's projections, Br1's p orbital along the axis of Vzz holds 1.94 electrons, and the two across it 1.78 each on average; Br2's p orbital along the axis of Vzz holds 1.92 electrons, and the two across it 1.78 each on average; Br3's p orbital along the axis of Vzz holds 1.94 electrons, and the two across it 1.78 each on average. These counts move charge from anions to cations, so they compare only between sites with like neighbours, and to about 0.03 electron. In our tests an imbalance of under 0.2 electron followed the gradient poorly.", "Where the asymmetry is near 1, Vzz's sign and axis say little.", "The remaining notes are on the crystal's structure and ground state.", "The crystal's relaxation began in space group P312 with 9 atoms in the primitive cell, and didn't keep that symmetry.", "The electrons with a U may settle in several states, and this is the lowest that a search found in this cell."]}, "run_times": {"this_property": ["r²SCAN+U+rVV10 single point with electric field gradients (18 atoms, 72 k-points, spin-polarised): 2.3 min on 16 vCPUs (AMD EPYC).", "r²SCAN+U+rVV10 single point (18 atoms, 72 k-points, spin-polarised): 2.3 min on 16 vCPUs (Intel Xeon).", "Together these used 73 vCPU-minutes."]}}